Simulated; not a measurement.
{"formula": "MgGeSe2", "space_group": "P-3m1", "property": "Seebeck coefficient against doping and temperature", "of": {"carriers": "electrons"}, "method": {"name": "Boltzmann equation at a constant relaxation time, on HSE06's bands with spin–orbit coupling, as our own script fitted them to its levels and r²SCAN's", "program": "The DFT code and BoltzTraP2 26.3.1", "known_error": "In our only tests with gaps over 1 eV in r²SCAN, on three oxides and TiCoSb, whose gaps reach 2.2 eV, it fell short of all 14 measured coefficients, typically by a third."}, "notes": ["BoltzTraP2 interpolated the bands from 467 k-points that symmetry leaves distinct, and misses further points near the edges by about 1 meV.", "Each mass is that of one parabolic band with as many electrons and the same conductivity or Seebeck coefficient.", "The values without an axis are for grains of all orientations side by side.", "While one sign of carrier conducts, the coefficient depends on how the relaxation time changes with energy, and not on its length. The second set of values has scattering in proportion to the density of states, which in doped crystals missed measurements by more, nearly always falling short, and sometimes had the wrong sign.", "Doping only moves the Fermi level in the static crystal's bands, which is crude at 10²¹ per cm³. Phonon drag and polarons are left out, and whether the crystal can be so doped or so heated isn't calculated.", "The remaining notes are on the crystal's structure and ground state.", "The gap in r²SCAN is typically 20 to 30% too narrow, by our tests."], "values": {"net_doping_per_cm3": [1e+18, 1e+19, 1e+20, 1e+21], "seebeck_coefficient_microvolt_per_K": {"300 K": [-289, -123, -98, -44], "600 K": [-438, -264, -172, -89], "900 K": [-576, -388, -240, -126]}, "seebeck_coefficient_with_scattering_by_density_of_states_microvolt_per_K": {"300 K": [-233, -73, 25, 2], "600 K": [-326, -140, -10, -11], "900 K": [-404, -212, -58, -22]}, "seebeck_coefficient_by_axis_microvolt_per_K": {"a": {"300 K": [-289, -121, -73, -42], "600 K": [-417, -238, -140, -87], "900 K": [-539, -350, -210, -125]}, "c": {"300 K": [-290, -136, -156, -47], "600 K": [-539, -369, -234, -91], "900 K": [-668, -474, -290, -127]}}, "conductivity_over_relaxation_time_1e18_per_ohm_m_s": {"300 K": [0.15, 1.5, 11, 91], "600 K": [0.14, 1.3, 11, 88], "900 K": [0.11, 1.1, 10, 84]}, "conductivity_over_relaxation_time_by_axis_1e18_per_ohm_m_s": {"a": {"300 K": [0.2, 1.9, 12, 67], "600 K": [0.17, 1.6, 11, 66], "900 K": [0.12, 1.2, 9.5, 64]}, "c": {"300 K": [0.059, 0.55, 10, 140], "600 K": [0.073, 0.77, 11, 130], "900 K": [0.1, 1.0, 12, 120]}}, "undoped_seebeck_coefficient_microvolt_per_K": {"900 K": -340}, "undoped_seebeck_coefficient_with_scattering_by_density_of_states_microvolt_per_K": {"900 K": -694}, "undoped_seebeck_coefficient_by_axis_microvolt_per_K": {"a": {"900 K": -350}, "c": {"900 K": -319}}, "undoped_conductivity_over_relaxation_time_1e18_per_ohm_m_s": {"900 K": 0.0026}, "undoped_conductivity_over_relaxation_time_by_axis_1e18_per_ohm_m_s": {"a": {"900 K": 0.0027}, "c": {"900 K": 0.0024}}, "undoped_carriers_of_each_sign_per_cm3": {"900 K": 1.6e+16}, "fermi_level_above_the_conduction_band_bottom_eV": {"300 K": [-0.02, 0.07, 0.24, 0.47], "600 K": [-0.11, 0.03, 0.2, 0.45], "900 K": [-0.25, -0.06, 0.15, 0.42]}, "conductivity_mass_in_electron_masses": {"300 K": [0.18, 0.19, 0.25, 0.31], "600 K": [0.21, 0.22, 0.26, 0.32], "900 K": [0.25, 0.25, 0.28, 0.34]}, "seebeck_mass_in_electron_masses": {"300 K": [0.2, 0.22, 0.76, 1.5], "600 K": [0.33, 0.38, 0.81, 1.6], "900 K": [0.63, 0.68, 0.97, 1.6]}, "highest_power_factor_over_relaxation_time_1e10_W_per_m_K2_s": {"300 K": 18, "600 K": 69, "900 K": 130}, "doping_at_that_power_factor_per_cm3": {"300 K": 1e+21, "600 K": 1e+21, "900 K": 1e+21}, "seebeck_coefficient_at_that_power_factor_microvolt_per_K": {"300 K": -44, "600 K": -89, "900 K": -126}, "with_a_coefficient_of_at_least_100_microvolt_per_K": {"highest_power_factor_over_relaxation_time_1e10_W_per_m_K2_s": {"300 K": 2.4, "600 K": 61}, "doping_at_that_power_factor_per_cm3": {"300 K": 2e+19, "600 K": 7e+20}, "seebeck_coefficient_at_that_power_factor_microvolt_per_K": {"300 K": -101, "600 K": -100}}, "gap_of_these_bands_eV": 1.33}, "structure": {"cell": {"a": 3.927, "c": 6.58}, "sites": [["Mg", "1a", 0, 0, 0], ["Ge", "1b", 0, 0, 0.5], ["Se", "2d", "1/3", "2/3", 0.238]], "relaxed_in": "r²SCAN", "starting_structure": "a calculated one from the Alexandria database"}, "ground_state": {"method": "r²SCAN", "program": "dft", "energy_above_hull_meV_per_atom": 142, "magnetic_order": "none"}, "notes_on_the_results": {"notes": ["The bands are r²SCAN's, corrected by a fit to HSE06's own levels at 53 k-points. Near the edges the fit misses a point that is left out of it by about 1 meV, on average.", "The bands have a gap of 1.33 eV, against a gap of 1.11 eV in r²SCAN with spin–orbit coupling.", "Within 0.3 eV of their bottom, the conduction bands have minima at A (one valley) and at L (3 valleys, 0.21 eV higher). Valleys with a barrier of under 15 meV between them count as one.", "The undoped values hang on the gap, and the coefficient above all on the assumption that electrons and holes have the same relaxation time. At 900 K they hold only for a perfect crystal, since a real one's defects can outnumber so few carriers. At 300 and 600 K the gap is too wide for the sums to give them.", "The highest power factor is sought among the dopings of 10¹⁷ to 10²¹ per cm³ that give the coefficient the carriers' own sign, and leave the Fermi level within 0.5 eV of the gap. At 300, 600 and 900 K it is still rising at one of those limits. At 300 and 600 K its coefficient is under 100 μV/K in size, so the carriers' own conduction of heat would leave a poor thermoelectric."]}, "run_times": {"this_property": ["r²SCAN+SOC single point with band energies, 6 runs (4 atoms, 144 k-points): from 7 s (bands at 12 k-points) to 15 s (bands at 22 k-points) on 4 vCPUs (Intel Xeon), summing to 69 s.", "r²SCAN+SOC single point with band energies, 3 runs (4 atoms, 144 k-points): from 11 s (bands at 174 k-points) to 14 s (bands at 132 k-points) on 16 vCPUs (Intel Xeon), summing to 36 s.", "Gaussian-process model of a hybrid's correction to the bands, 3 runs: 1 s each on 4 vCPUs (Intel Xeon), summing to 3 s.", "HSE06+SOC single point with band energies, 2 runs (4 atoms, 108 k-points, light settings): 46 s (bands at 15 k-points) and 1.8 min (bands at 19 k-points) on 16 vCPUs (Intel Xeon).", "BoltzTraP2, band interpolation and Boltzmann transport (4 atoms, 3 bands, 467 irreducible k-points): 24 s on 4 vCPUs (Intel Xeon).", "BoltzTraP2, band interpolation and search for valleys (4 atoms, 3 bands, 467 irreducible k-points): 24 s on 4 vCPUs (Intel Xeon).", "Together these used 59 vCPU-minutes."]}}